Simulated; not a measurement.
{"material": "amorphous Nb₅₄Ta₃₇Hf₉ oxide", "nominal_atomic_percent": {"Hf": 2.6, "Nb": 15.63, "O": 71.06, "Ta": 10.71}, "how_its_cells_were_made": "The learned potential PET-MAD-S 1.6 cooled 6 melts of about 99 atoms (starting temperature 4100 to 4400 K) at 90 to 97 K/ps, with its pressure corrected to DFT's, to 45% of their starting temperature, and then to 300 K in a few ps. VASP, in r²SCAN+rVV10 without spin, then relaxed each glass's atoms and volume at 0 K. Springs kept the hot anions from pairing. So fast a quench leaves more disorder than a real glass has, and the composition may really crystallise or unmix.", "cell": "Number 3 of 6. One cell's values scatter about the glass's.", "atoms_in_the_cell": {"Hf": 3, "Nb": 15, "O": 71, "Ta": 11}, "structure": {"method": "A learned potential's quench, last relaxed in r²SCAN+rVV10 by our DFT code.", "cubic_cell_side_angstrom": 11.294, "positions_angstrom": {"Hf": [[1.32, 4.95, 7.07], [1.56, 0.98, 3.01], [7.33, 6.84, 8.63]], "Nb": [[2.9, 2.47, 8.92], [10.44, 7.42, 10.66], [9.07, 4.15, 7.45], [6.45, 6.09, 4.73], [5.1, 1.61, 2.42], [10.72, 8.05, 7.23], [10.42, 2.38, 9.3], [3.74, 7.36, 3.27], [3.29, 0.1, 11.2], [9.84, 1.27, 1.19], [11.18, 9.15, 2.23], [5.87, 3.29, 5.93], [0.57, 5.36, 3.31], [4.43, 7.09, 7.02], [2.17, 9.6, 5.63]], "O": [[1.84, 11.09, 4.53], [0.25, 1.96, 4.32], [2.25, 4.33, 10.02], [9.17, 9.04, 6.33], [3.37, 7.1, 10.05], [5.86, 1.82, 4.47], [11.09, 9.22, 4.14], [10.96, 3.82, 10.76], [1.55, 8.56, 1.63], [9.17, 8.71, 2.57], [1.46, 4.55, 1.67], [7.0, 4.29, 4.63], [9.56, 2.06, 7.76], [8.81, 11.06, 1.34], [0.65, 9.42, 6.78], [7.96, 7.01, 4.26], [9.02, 1.7, 2.94], [3.17, 5.72, 7.79], [7.04, 9.95, 0.19], [4.76, 5.28, 0.14], [0.59, 6.7, 7.72], [4.46, 3.44, 9.24], [7.98, 9.97, 4.18], [10.26, 5.92, 0.65], [8.52, 1.45, 5.36], [6.24, 10.97, 6.21], [8.7, 6.33, 10.09], [4.86, 1.88, 7.0], [4.31, 9.56, 10.88], [9.94, 1.07, 10.58], [6.23, 7.46, 10.67], [3.99, 7.59, 1.35], [0.98, 7.32, 10.65], [7.41, 8.76, 8.79], [5.45, 6.11, 2.96], [3.44, 10.52, 6.65], [8.82, 3.78, 9.52], [0.45, 2.04, 1.38], [11.17, 6.95, 2.95], [10.99, 4.14, 7.98], [10.31, 8.86, 0.44], [0.94, 4.97, 5.14], [2.5, 6.11, 3.45], [3.31, 1.97, 2.97], [1.99, 9.98, 10.55], [5.52, 5.9, 8.68], [6.55, 8.21, 1.98], [11.24, 11.03, 2.16], [4.91, 0.66, 0.72], [8.94, 2.96, 0.82], [2.99, 8.9, 3.97], [2.84, 7.9, 6.34], [8.84, 5.99, 7.55], [4.82, 7.29, 4.97], [3.49, 0.63, 9.01], [6.5, 6.75, 6.58], [7.16, 3.6, 7.22], [10.43, 7.07, 5.55], [4.82, 4.74, 5.86], [2.3, 3.15, 7.34], [10.07, 8.28, 8.99], [2.52, 11.17, 1.53], [6.43, 11.27, 2.86], [4.88, 8.49, 8.06], [7.45, 5.41, 0.93], [5.92, 11.03, 9.02], [9.5, 3.96, 5.67], [2.72, 2.03, 11.12], [0.97, 2.03, 9.36], [10.36, 4.17, 3.18], [5.8, 3.08, 1.91]], "Ta": [[6.11, 9.39, 10.03], [4.87, 0.1, 7.52], [2.6, 8.34, 11.24], [4.01, 5.31, 9.69], [5.94, 6.51, 1.04], [9.88, 2.67, 4.29], [1.33, 3.41, 0.23], [7.19, 0.34, 4.75], [7.57, 9.78, 2.1], [9.0, 4.68, 11.29], [9.38, 8.34, 4.62]]}}, "density": {"method": "The volume that VASP's r²SCAN+rVV10 gave after the learned potential's quench.", "known_error": "It was 4% from the measured density (root mean square) in 45 oxide glasses and dense films.", "g_per_cm3": 5.83}, "thermal_conductivity": {"method": "Calculated by the harmonic theory of Allen and Feldman, in r²SCAN+rVV10 without spin, by our plane-wave PAW DFT code. That relaxed the cell's atoms again at its volume, to 0.003 eV/Å, and found its force constants by perturbation theory, at 500 eV and Γ. They were interpolated to 4×4×4 wavevectors, with the long-ranged forces of the Born charges. A mode's diffusivity sums its couplings to the others by the heat flux, and we gave that sum's delta function a Gaussian's standard deviation of 1.1 meV, which is four spacings of the lower half of the modes. The modes have Bose–Einstein statistics, and the structure is frozen at every temperature. Anharmonicity, the long free paths of sound waves, any electrons' heat and a film's interfaces are left out.", "known_error": "It usually reads low, and it failed its check on films. For about 55 bulk oxide glasses at room temperature, it gave a median 0.8 of the measured value, and 0.65 to 1.1 for eight in ten. About a quarter of those were measured as diffusivities, which we multiplied by our own heat capacities. For 19 oxide and nitride films the median was 0.8 too, but that range was 0.5 to 1.6, and it predicted the changes between one laboratory's films no better than assuming none. In–Zn and In–Ga–Zn oxides read 0.45 to 0.75, and no oxide of Hf or Zr could be checked. Other temperatures are nearly unchecked, and the cold values can be much lower still, as Si₃N₄'s was at 100 K.", "at_300_k_w_per_m_k": 0.66, "along_x_y_and_z_at_300_k_w_per_m_k": [0.655, 0.644, 0.68], "by_temperature_w_per_m_k": {"100 K": 0.344, "150 K": 0.462, "200 K": 0.548, "250 K": 0.612, "300 K": 0.66, "400 K": 0.724, "500 K": 0.762, "600 K": 0.785}}, "dielectric_response": {"method": "Perturbation theory in r²SCAN+rVV10 by our DFT code, on a shifted 2×2×2 mesh, with the ions' part from the harmonic modes at Γ. One soft mode can dominate that part in a cell.", "known_error": "These weren't themselves checked against measurements. In 356 oxide cells both constants were a median 2% above those of a method in VASP, whose static constant erred by about 25% against measured oxides. That one was 1.6 to 1.8 times too high for five of nine films with much La or Zr, and only 0.4 to 0.6 of the four highest measured constants, those of Nb₂O₅, SrTa₂O₆, LaLuO₃ and a bismuth borate.", "electronic_dielectric_constant": 4.31, "static_dielectric_constant": 19.9, "mean_born_charges_e": {"Hf": 5.46, "Nb": 5.82, "O": -2.46, "Ta": 6.43}}, "run_times": ["r²SCAN+rVV10 relaxation, perturbation theory with a field and Allen–Feldman sums in our DFT code (100 atoms): 798 s on 16 vCPUs (AMD EPYC)."]}